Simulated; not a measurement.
{"formula": "Cr2RuRh", "space_group": "Pmmn", "property": "Mössbauer parameters", "of": {"nucleus": "99Ru"}, "method": {"name": "r²SCAN", "program": "dft", "known_error": "In our tests its isomer shifts missed 11 measured ones by 0.06 mm/s on average, of a range of 1.9."}, "notes": ["The parameters are for atoms at rest. Velocities are for the γ ray of 89.4 keV. The coupling is eQVzz, for the excited level's tabulated quadrupole moment Q of +231 mb (Stone, IAEA, INDC(NDS)-0833, 2021).", "The hyperfine field rests on the calculated magnetic order, leaves out its orbital and dipolar parts, which can be as large, and isn't given as a value. In our tests on two oxides, with parallel spins, it was 0.9 and 2.9 times the measured one.", "The isomer shift is against Ru metal, from the density at the nucleus by a straight line that is fitted to the measured shifts of 11 sites. Four of those are complex ions, which we calculated in salts of our own choice. We haven't compared this nucleus's calculated couplings with measured ones.", "The gradients are those of the magnetic state, whose order, uneven filling of the orbitals or slight distortion can give a site a gradient or an asymmetry that the structure's symmetry forbids.", "The remaining notes are on the crystal's structure and ground state.", "r²SCAN puts the magnetic metals Cr, Fe and Co too low in energy beside many of their compounds, so one that has been made can seem unstable, most of all where that element is among its competing phases.", "r²SCAN can give a metal moments that are too large, or that the real one lacks, and can choose the wrong order.", "r²SCAN's large moments on Cr made several metals' volumes over 5% too large in our tests."], "caution": "The crystal's structure or ground state is in some doubt; see the notes after the results.", "values": {"sites": {"Ru": {"isomer_shift_mm_per_s": 0.02, "quadrupole_coupling_mm_per_s": -0.17, "Vzz_1e21_V_per_m2": -2.2, "asymmetry": 0.76, "Vzz_axis": "along b (towards a neighbouring Rh)", "contact_hyperfine_field_T": null}}}, "structure": {"origin_choice": 2, "cell": {"a": 4.278, "b": 5.498, "c": 4.54}, "sites": [["Cr", "4e", 0.25, 0.501, 0.1805], ["Ru", "2a", 0.25, 0.25, 0.692], ["Rh", "2b", 0.25, 0.75, 0.6845]], "relaxed_in": "r²SCAN", "starting_structure": "a calculated one from the Alexandria database"}, "ground_state": {"method": "r²SCAN", "program": "dft", "energy_above_hull_meV_per_atom": 55, "magnetic_order": "antiferromagnetic"}, "notes_on_the_results": {"notes": ["At Ru the calculation gives a contact hyperfine field of zero.", "By Löwdin's projections, Ru's d orbitals hold 7.39 electrons, and dxy + dx²−y² − (dxz + dyz)/2 − dz² is −0.01, with z along the axis of Vzz. These counts move charge from anions to cations, so they compare only between sites with like neighbours, and to about 0.03 electron. A positive imbalance makes Vzz more positive, but uneven p orbitals, which aren't counted, often outweigh it.", "The remaining notes are on the crystal's structure and ground state.", "In its magnetic order, a distortion strains the crystal by up to 0.3% and shifts atoms by up to 0.04 Å, which is averaged out in the structure that is given."]}, "run_times": {"this_property": ["r²SCAN single point with electric field gradients, 2 runs (16 atoms, spin-polarised): 46 s (448 k-points) and 77 s (900 k-points) on 16 vCPUs (AMD EPYC).", "r²SCAN single point (16 atoms, 448 k-points, spin-polarised): 53 s on 16 vCPUs (AMD EPYC).", "Together these used 47 vCPU-minutes."]}}